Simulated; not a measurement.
{"formula": "Bi2ScS4Br", "space_group": "C2/m", "property": "one free layer's structure and bands, and the energy to peel it off the crystal", "method": {"name": "r²SCAN+rVV10, with HSE06 for the gap that is marked so", "program": "dft", "known_error": "In our tests its exfoliation energies lay within the wide scatter of measurements for three crystals and 35% under the one measurement for a fourth, the gaps of 11 monolayers were on average a fifth narrower than tunnelling spectra give on a substrate (which itself narrows them), and the ionisation energies of three dichalcogenides were within 0.15 eV of the usual values on a substrate, so that with the narrow gaps their affinities came out 0.4 to 0.6 eV too large, while wide-gap BN's ionisation energy was 1.5 eV too small. Those tests were all without HSE06."}, "notes": ["Energies are for each Å² that the layer has in the crystal.", "X lies along the layer's a, and Y along its b.", "The layer's other figures leave out spin–orbit coupling.", "The layer was relaxed with about 14 Å of vacuum between its images, keeping its symmetry, and wasn't tested for distortions or unstable vibrations.", "The space group and the ground state are the bulk crystal's, as are the sizes of the errors in the later notes, though their warnings about the method hold for the layer too.", "The remaining notes are on the crystal's structure and ground state.", "Without spin–orbit coupling, the gap in r²SCAN+rVV10 of a compound of Pb, Bi or Po can be far wider than the real one, as it is in PbTe and Bi₂Te₃.", "With spin–orbit coupling a gap in r²SCAN+rVV10 is usually too narrow, so it needn't be nearer the real one than the gap without."], "caution": "Some of these results are doubtful; see the notes after them.", "structure": {"free_layer": {"layer_group_in_its_standard_setting": "p2/m11", "cell": {"a": 3.899, "b": 10.003, "gamma": 90.0}, "columns": ["element", "x", "y", "height_Å"], "atoms": [["Bi", 0.0, 0.2835, -1.255], ["Bi", 0.0, 0.7165, 1.255], ["Sc", 0.5, 0.0, 0.0], ["S", 0.5, 0.133, -2.234], ["S", 0.0, 0.847, -0.89], ["S", 0.0, 0.1529, 0.89], ["S", 0.5, 0.8669, 2.234], ["Br", 0.5, 0.5, 0.0]], "relaxed_in": "r²SCAN+rVV10"}, "bulk_crystal": {"cell": {"a": 12.499, "b": 3.859, "c": 8.808, "beta": 115.72}, "sites": [["Bi", "4i", 0.2134, 0, 0.7383], ["Sc", "2a", 0, 0, 0], ["S", "4i", 0.1585, 0, 0.3097], ["S", "4i", 0.3819, 0, 0.0575], ["Br", "2d", 0, 0.5, 0.5]], "relaxed_in": "r²SCAN+rVV10", "starting_structure": "a calculated one, made by putting other elements into a structure from the Materials Project or the Crystallography Open Database and relaxing it with the learned potential PET-OMat"}}, "values": {"exfoliation_energy_meV_per_Å2": null, "exfoliation_energy_without_relaxing_the_layer_meV_per_Å2": 42.0, "layer_band_gap_eV": null, "layer_spacing_in_the_crystal_Å": 4.22, "shortest_contact_between_layers_Å": 3.2}, "ground_state": {"method": "r²SCAN+rVV10", "program": "dft", "energy_above_hull_meV_per_atom": 1, "magnetic_order": "none"}, "notes_on_the_results": {"notes": ["The state of the free layer is in doubt, since its cell was still changing at our limit on its steps. So the relaxed layer's figures are unreliable, and none is given as a value. Its structure is given as its runs left it.", "The layer changes its shape when it's freed, with atoms moving by up to 1.5 Å.", "The layer's gap comes out indirect, with its valence top at Γ and its conduction bottom at Y, but by under 0.1 eV, too little for the method to settle.", "In HSE06, by the DFT code, at the same positions and without spin–orbit coupling, the layer's gap is 2.54 eV, direct or nearly so. The crystal's gap in HSE06 is 2.55 eV.", "In the DFT code's r²SCAN+rVV10, the layer's gap is 1.83 eV with spin–orbit coupling and 2.19 eV without.", "The shortest contact between the crystal's layers is Bi–S, which may be partly a chemical bond, unlike those in the van der Waals crystals of our tests."]}, "run_times": {"this_property": ["r²SCAN+rVV10 single point, 16 runs (8 atoms): from 10 s to 22 s (both of those: 84 k-points) on 4 vCPUs (Intel Xeon), summing to 4.5 min.", "r²SCAN+rVV10 relaxation in a fixed cell, 11 runs (8 atoms, 12 k-points, cell with vacuum): from 26 s (6 steps) to 43 s (7 steps) on 4 vCPUs (Intel Xeon), summing to 6.2 min.", "r²SCAN+rVV10 single point with band energies, 4 runs (8 atoms, cell with vacuum): from 9 s (16 k-points, bands at 26 k-points) to 15 s (16 k-points, bands at 53 k-points) on 16 vCPUs (Intel Xeon), summing to 54 s.", "HSE06 single point with band energies (8 atoms, 18 k-points, bands at 2 k-points, cell with vacuum): 21 s on 32 vCPUs (Intel Xeon).", "HSE06 single point with band energies (8 atoms, 54 k-points, bands at 3 k-points): 20 s on 16 vCPUs (Intel Xeon).", "r²SCAN+rVV10+SOC single point with band energies, 2 runs (8 atoms, 10 k-points, cell with vacuum): 14 s (bands at 13 k-points) and 23 s (with a search for the band edges over many further k-points) on 16 vCPUs (Intel Xeon).", "Together these used 84 vCPU-minutes."]}}